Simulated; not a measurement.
{"formula": "RbBrO3", "space_group": "R3m", "property": "Seebeck coefficient against doping and temperature", "of": {"carriers": "electrons"}, "method": {"name": "Boltzmann equation at a constant relaxation time, on HSE06's bands with spin–orbit coupling, as our own script fitted them to its levels and r²SCAN's", "program": "The DFT code and BoltzTraP2 26.3.1", "known_error": "In our only tests with gaps over 1 eV in r²SCAN, on three oxides and TiCoSb, whose gaps reach 2.2 eV, it fell short of all 14 measured coefficients, typically by a third."}, "notes": ["BoltzTraP2 interpolated the bands from 119 k-points that symmetry leaves distinct, and misses further points near the edges by about 1 meV.", "Each mass is that of one parabolic band with as many electrons and the same conductivity or Seebeck coefficient.", "The values without an axis are for grains of all orientations side by side.", "While one sign of carrier conducts, the coefficient depends on how the relaxation time changes with energy, and not on its length. The second set of values has scattering in proportion to the density of states, which in doped crystals missed measurements by more, nearly always falling short, and sometimes had the wrong sign.", "Doping only moves the Fermi level in the static crystal's bands, which is crude at 10²¹ per cm³. Phonon drag and polarons are left out, and whether the crystal can be so doped or so heated isn't calculated.", "The remaining notes are on the crystal's structure and ground state.", "The gap in r²SCAN is typically 20 to 30% too narrow, by our tests."], "caution": "Some of these results are doubtful; see the notes after them.", "values": {"net_doping_per_cm3": [1e+18, 1e+19, 1e+20, 1e+21], "seebeck_coefficient_microvolt_per_K": {"300 K": [-464, -270, -112, -46], "600 K": [-579, -383, -205, -89], "900 K": [-657, -460, -272, -127]}, "seebeck_coefficient_with_scattering_by_density_of_states_microvolt_per_K": {"300 K": [-407, -214, -61, -20], "600 K": [-500, -303, -126, -37], "900 K": [-562, -365, -179, -57]}, "seebeck_coefficient_by_axis_microvolt_per_K": {"a": {"300 K": [-466, -272, -113, -46], "600 K": [-580, -384, -205, -88], "900 K": [-657, -460, -272, -126]}, "c": {"300 K": [-461, -267, -111, -47], "600 K": [-578, -382, -204, -90], "900 K": [-657, -460, -273, -128]}}, "conductivity_over_relaxation_time_1e18_per_ohm_m_s": {"300 K": [0.033, 0.33, 3.1, 27], "600 K": [0.03, 0.3, 2.9, 27], "900 K": [0.029, 0.29, 2.8, 26]}, "conductivity_over_relaxation_time_by_axis_1e18_per_ohm_m_s": {"a": {"300 K": [0.032, 0.32, 3.0, 27], "600 K": [0.03, 0.3, 2.9, 26], "900 K": [0.028, 0.28, 2.8, 25]}, "c": {"300 K": [0.035, 0.34, 3.1, 28], "600 K": [0.031, 0.31, 3.0, 27], "900 K": [0.029, 0.29, 2.9, 27]}}, "fermi_level_above_the_conduction_band_bottom_eV": {"300 K": [-0.08, -0.01, 0.08, 0.31], "600 K": [-0.21, -0.09, 0.05, 0.3], "900 K": [-0.38, -0.19, 0.0, 0.27]}, "conductivity_mass_in_electron_masses": {"300 K": [0.85, 0.86, 0.92, 1.0], "600 K": [0.93, 0.93, 0.96, 1.1], "900 K": [0.98, 0.99, 1.0, 1.1]}, "seebeck_mass_in_electron_masses": {"300 K": [0.8, 0.8, 0.89, 1.5], "600 K": [0.97, 0.98, 1.1, 1.6], "900 K": [1.2, 1.2, 1.3, 1.6]}, "highest_power_factor_over_relaxation_time_1e10_W_per_m_K2_s": {"300 K": 5.9, "600 K": 21, "900 K": 41}, "doping_at_that_power_factor_per_cm3": {"300 K": 7e+20, "600 K": 1e+21, "900 K": 1e+21}, "seebeck_coefficient_at_that_power_factor_microvolt_per_K": {"300 K": -55, "600 K": -89, "900 K": -127}, "with_a_coefficient_of_at_least_100_microvolt_per_K": {"highest_power_factor_over_relaxation_time_1e10_W_per_m_K2_s": {"300 K": 4.0, "600 K": 20}, "doping_at_that_power_factor_per_cm3": {"300 K": 1e+20, "600 K": 7e+20}, "seebeck_coefficient_at_that_power_factor_microvolt_per_K": {"300 K": -100, "600 K": -101}}, "gap_of_these_bands_eV": 5.32}, "structure": {"cell": {"a": 6.204, "c": 8.099}, "sites": [["Rb", "3a", 0, 0, 0], ["Br", "3a", 0, 0, 0.4731], ["O", "9b", 0.1409, 0.8591, 0.3877]], "relaxed_in": "r²SCAN", "starting_structure": "a calculated one from the Materials Project"}, "ground_state": {"method": "r²SCAN", "program": "dft", "energy_above_hull_meV_per_atom": 134, "magnetic_order": "none"}, "notes_on_the_results": {"notes": ["The bands are r²SCAN's, corrected by a fit to HSE06's own levels at 80 k-points. Near the edges the fit misses a point that is left out of it by about 8 meV, on average.", "The bands have a gap of 5.32 eV, against a gap of 4.31 eV in r²SCAN with spin–orbit coupling.", "Within 0.3 eV of their bottom, the conduction bands have minima at the zone-boundary point k = (0, 0, 1.5) (one valley) and at the zone-boundary point k = (0, 0, 1.5) (one valley, 0.17 eV higher). Here k is in the reciprocal axes of the conventional cell. Near the valence band's top the fit misses one of HSE06's own levels by 27 meV. Valleys with a barrier of under 15 meV between them count as one.", "The highest power factor is sought among the dopings of 10¹⁷ to 10²¹ per cm³ that give the coefficient the carriers' own sign, and leave the Fermi level within 0.5 eV of the gap. At 600 and 900 K it is still rising at one of those limits. At 300 and 600 K its coefficient is under 100 μV/K in size, so the carriers' own conduction of heat would leave a poor thermoelectric.", "The remaining notes are on the crystal's structure and ground state.", "Learned potentials relaxed some other structures of this formula and put them higher, and DFT didn't calculate them, so one may still be lower."]}, "run_times": {"this_property": ["r²SCAN+SOC single point with band energies, 5 runs (5 atoms, 108 k-points): from 8 s (bands at 1 k-point) to 21 s (bands at 58 k-points) on 4 vCPUs (Intel Xeon), summing to 58 s.", "r²SCAN+SOC single point with band energies (5 atoms, 108 k-points, bands at 76 k-points): 9 s on 16 vCPUs (Intel Xeon).", "Gaussian-process model of a hybrid's correction to the bands, 4 runs: 1 to 2 s each on 4 vCPUs (AMD EPYC), summing to 7 s.", "HSE06+SOC single point with band energies, 3 runs (5 atoms, 54 k-points, light settings): from 29 s (bands at 20 k-points) to 69 s (bands at 28 k-points) on 16 vCPUs, summing to 2.4 min.", "BoltzTraP2, band interpolation and Boltzmann transport (5 atoms, 14 bands, 119 irreducible k-points): 10 s on 4 vCPUs (AMD EPYC).", "BoltzTraP2, band interpolation and search for valleys (5 atoms, 14 bands, 119 irreducible k-points): 3 s on 4 vCPUs (AMD EPYC).", "Together these used 46 vCPU-minutes."]}}